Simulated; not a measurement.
{"material": "amorphous SiO₂/largely crystalline HfO₂ with an oxide layer of 75% Rb and 25% Ta", "family": "dipole layers between amorphous silica and largely crystalline hafnia", "design": {"dopant": "Ta", "codopant": "Rb", "share": 75}, "added_cations_1e14_per_cm2": {"Rb": 5.44, "Ta": 1.81}, "method": "Learned potentials made this structure. NEP89 quenched the two films, and PET-MAD relaxed them, and then, with every mass set to 25 u, melted the middle of the stack at 5000 K, held it at 3200 K for 4.5 ps, cooled it to 1400 K in 9 ps and then to 100 K, and relaxed it. r²SCAN at 500 eV (PAW, Γ point, dipole correction) then relaxed it for up to 12 steps, towards 0.12 eV/Å. Atoms tagged 0 stayed where the potentials put them, and those tagged 2 moved as one body. The undoped stacks' and crystalline oxides' values were calculated beforehand in the DFT code, with the same PAW files. A threshold shift is the vacuum step of a blank, which is the same stack with a layer of HfO₂, less this stack's.", "check_against_measurements": "This method missed its check: for six elements, differences between mean shifts were 0.32 V off, where 0.25 was allowed and predicting no change gives 0.44. That supports a large change's direction, and not its size. The other quantities are unchecked. No measured shift was compared for Rb.", "limits": "There is no silicon channel, gate metal or fixed charge, and the layer was put at the interface by hand. The potentials have no explicit long-range electrostatics. PET-MAD's energies favour large dipoles more than r²SCAN's do, so it probably exaggerates differences between layers. The slab's free faces can set its gap. The melt's height is fixed by an assumed volume for each oxide, which the added thickness mostly repeats.", "note": "This is one small glass. Its step scatters from glass to glass by 0.6 to 1.2 V, depending on the layer, so only the mean of many is a prediction. A state's shares are as the DFT code divides it among the atoms, and another division would give other shares.", "zero_of_the_shifts": "The blank only adds HfO₂ to HfO₂, which should shift nothing, yet its vacuum step lies 0.26 ± 0.05 V from that of the stack with no layer, for an unknown cause. So the zero of these shifts is unsure by about that much, and those from the blank were mostly more negative than the measured ones.", "threshold_shift_of_all_cells_V": {"mean": -1.514, "standard_error": 0.102, "cells": 122, "mean_from_the_stack_with_no_layer": -1.242}, "r2SCAN": {"vacuum_step_hafnia_less_silica_eV": -0.272, "slab_gap_eV": 3.89, "highest_filled_state_shares": {"O": 0.95, "Si": 0.02, "Hf": 0.02, "Rb": 0.01, "Ta": 0.0}, "lowest_empty_state_shares": {"O": 0.37, "Si": 0.02, "Hf": 0.11, "Rb": 0.01, "Ta": 0.49}, "threshold_shift_V": -0.275, "largest_force_left_eV_per_angstrom": 1.52, "dopants": {"Rb": {"effective_coordination_number": 4.92, "oxygen_bond_angstrom": 2.935, "share_of_its_oxygens_on_Si": 0.65, "share_of_its_oxygens_on_Hf": 0.46}, "Ta": {"effective_coordination_number": 5.66, "oxygen_bond_angstrom": 2.004, "share_of_its_oxygens_on_Si": 0.25, "share_of_its_oxygens_on_Hf": 0.83}}, "Si_O_Si_bridges": 44, "oxygens_on_one_Si": 8, "O_O_bonds": 0}, "structure_from_the_learned_potentials": {"cell_angstrom": [10.5, 10.5, 30.0], "elements": "O O Si Si O O O O O Si O O O Si Si Si O O Si O Si O O Si O Si O Si O O O O O O O Si Si O Si O Si Si Si O O O Si Si O Si O O O O Si O O Si O O O O O O Si O O O O O Si O Hf O O O O Hf Hf Hf O O O O O Hf O Hf O Hf O O O O Hf Hf O O Hf O O O Hf Hf Hf O O O O Hf O O Hf O O Hf Hf O O O O O O O O Hf O Hf O O O O Hf O O O Hf Hf O Hf O O Hf O O Rb O O Ta O Rb Rb O O Rb O O Rb Rb Ta", "tags": "0101110001010011111010110011101101100000001000010100000110111011010100112212122211112121211122221212111212221122211211221221111211121221222112121111111111111111", "positions_angstrom": [[4.548, 9.423, 6.501], [9.853, 3.402, 9.632], [1.286, 8.733, 9.11], [0.343, 2.142, 10.074], [5.739, 4.085, 12.988], [3.805, 0.731, 10.847], [8.358, 1.677, 8.671], [8.595, 7.397, 7.965], [8.01, 4.345, 7.776], [5.306, 6.354, 10.214], [7.079, 8.586, 6.012], [10.063, 0.935, 10.842], [4.397, 6.359, 8.888], [4.321, 5.8, 7.392], [4.317, 0.656, 12.388], [1.827, 2.104, 12.677], [8.569, 9.04, 9.93], [8.378, 0.848, 15.818], [6.74, 0.575, 15.854], [0.946, 1.65, 8.653], [9.327, 7.631, 9.385], [2.76, 8.645, 8.423], [6.01, 1.493, 9.911], [0.28, 3.828, 14.763], [8.089, 6.135, 5.785], [7.242, 4.876, 6.432], [5.96, 0.828, 12.542], [4.435, 1.96, 9.966], [3.371, 1.745, 13.148], [6.336, 0.711, 5.529], [6.173, 7.714, 10.294], [10.384, 5.394, 14.773], [6.229, 2.314, 7.569], [4.444, 9.623, 13.05], [0.712, 3.628, 16.352], [0.662, 1.818, 7.042], [0.393, 9.435, 6.435], [3.767, 2.085, 8.503], [6.037, 2.273, 5.971], [2.039, 2.406, 6.467], [8.977, 3.139, 8.24], [6.831, 1.205, 8.569], [0.31, 10.189, 11.681], [0.237, 0.528, 6.136], [6.647, 10.227, 7.948], [4.456, 2.57, 5.83], [3.451, 2.866, 7.086], [7.604, 8.16, 10.949], [1.895, 8.942, 5.994], [5.152, 4.474, 11.614], [9.952, 2.892, 6.958], [6.951, 3.549, 5.46], [3.434, 4.455, 7.368], [9.718, 8.455, 5.842], [8.378, 7.651, 6.377], [4.289, 3.305, 10.83], [1.468, 2.661, 11.159], [3.227, 8.516, 6.849], [10.049, 9.064, 12.444], [6.584, 10.363, 17.274], [1.169, 0.62, 12.778], [3.613, 6.975, 6.521], [4.313, 5.951, 11.48], [6.225, 5.005, 10.411], [6.135, 9.835, 6.451], [8.656, 6.841, 10.703], [0.512, 7.299, 9.287], [7.123, 8.846, 12.343], [0.296, 9.447, 8.049], [5.799, 5.492, 6.825], [6.127, 9.812, 13.198], [1.33, 9.509, 10.524], [1.409, 0.061, 23.011], [5.244, 8.815, 22.532], [9.123, 7.099, 20.526], [0.041, 0.064, 24.484], [1.102, 9.029, 18.979], [9.246, 1.81, 24.111], [1.409, 7.061, 23.01], [9.246, 8.809, 24.114], [1.435, 3.343, 13.674], [8.67, 3.666, 17.106], [3.907, 0.004, 20.686], [8.919, 8.924, 18.726], [5.289, 7.064, 24.49], [7.914, 7.087, 18.841], [8.101, 0.06, 24.539], [5.183, 5.271, 20.321], [2.521, 1.811, 22.727], [10.428, 5.316, 20.447], [6.376, 3.582, 20.859], [9.096, 0.129, 20.619], [0.042, 7.064, 24.484], [8.101, 3.561, 24.538], [3.994, 8.809, 24.115], [6.658, 7.061, 23.016], [3.816, 3.523, 20.898], [10.494, 5.316, 22.526], [2.483, 0.125, 19.339], [7.769, 1.811, 22.727], [0.65, 0.83, 16.387], [6.441, 8.568, 18.992], [7.839, 3.581, 18.948], [1.409, 3.561, 23.01], [4.999, 8.647, 20.333], [8.1, 7.06, 24.54], [5.29, 0.063, 24.488], [7.77, 5.312, 22.727], [1.175, 3.577, 20.934], [5.18, 1.8, 20.412], [7.772, 8.81, 22.728], [5.29, 3.563, 24.49], [3.993, 5.31, 24.116], [1.151, 7.09, 20.749], [9.305, 5.363, 18.804], [3.994, 1.81, 24.117], [7.562, 10.462, 19.018], [3.858, 6.898, 20.156], [10.495, 8.815, 22.527], [5.243, 5.316, 22.532], [3.93, 4.621, 18.643], [0.041, 3.562, 24.482], [2.849, 3.562, 24.538], [3.722, 1.854, 18.899], [6.672, 5.299, 18.842], [10.28, 1.773, 20.365], [9.171, 3.492, 20.464], [6.658, 0.06, 23.016], [6.384, 0.041, 20.76], [5.83, 1.787, 15.486], [9.159, 1.542, 18.478], [2.849, 0.06, 24.538], [2.191, 7.297, 18.93], [10.494, 1.816, 22.525], [2.522, 8.811, 22.724], [1.162, 0.134, 20.902], [9.245, 5.311, 24.112], [6.658, 3.561, 23.016], [5.243, 1.816, 22.532], [10.231, 5.595, 16.953], [1.414, 5.112, 19.005], [2.848, 7.06, 24.537], [10.155, 8.888, 20.393], [2.521, 5.311, 22.725], [6.298, 6.974, 20.917], [0.843, 6.46, 12.17], [9.576, 2.775, 14.632], [6.626, 1.938, 18.978], [2.619, 3.512, 19.449], [6.612, 9.805, 14.712], [2.67, 9.508, 15.567], [9.41, 8.846, 15.217], [1.21, 6.917, 17.172], [3.543, 8.927, 18.669], [6.785, 4.553, 15.366], [1.315, 1.952, 19.01], [8.618, 6.783, 16.921], [3.567, 2.941, 15.972], [7.996, 2.634, 12.226], [9.73, 1.938, 16.549]]}, "structure_after_r2SCAN": {"cell_angstrom": [10.5, 10.5, 30.0], "elements": "O O Si Si O O O O O Si O O O Si Si Si O O Si O Si O O Si O Si O Si O O O O O O O Si Si O Si O Si Si Si O O O Si Si O Si O O O O Si O O Si O O O O O O Si O O O O O Si O Hf O O O O Hf Hf Hf O O O O O Hf O Hf O Hf O O O O Hf Hf O O Hf O O O Hf Hf Hf O O O O Hf O O Hf O O Hf Hf O O O O O O O O Hf O Hf O O O O Hf O O O Hf Hf O Hf O O Hf O O Rb O O Ta O Rb Rb O O Rb O O Rb Rb Ta", "tags": "0101110001010011111010110011101101100000001000010100000110111011010100112212122211112121211122221212111212221122211211221221111211121221222112121111111111111111", "positions_angstrom": [[4.548, 9.423, 6.501], [9.856, 3.368, 9.637], [1.286, 8.733, 9.11], [0.322, 2.091, 10.087], [5.672, 4.006, 13.018], [3.811, 0.62, 10.778], [8.358, 1.677, 8.671], [8.595, 7.397, 7.965], [8.01, 4.345, 7.776], [5.308, 6.27, 10.214], [7.079, 8.586, 6.012], [10.04, 0.87, 10.83], [4.397, 6.359, 8.888], [4.321, 5.8, 7.392], [4.338, 0.485, 12.32], [1.85, 1.919, 12.67], [8.579, 8.987, 9.904], [8.71, 0.197, 16.002], [7.085, 0.325, 15.78], [0.946, 1.65, 8.653], [9.347, 7.59, 9.378], [2.76, 8.645, 8.423], [6.005, 1.493, 9.899], [0.317, 3.262, 14.935], [8.089, 6.135, 5.785], [7.242, 4.876, 6.432], [5.977, 0.691, 12.457], [4.422, 1.91, 9.966], [3.412, 1.562, 13.103], [6.336, 0.711, 5.529], [6.205, 7.605, 10.236], [10.134, 4.734, 14.955], [6.229, 2.314, 7.569], [4.496, 9.459, 12.973], [0.87, 3.052, 16.455], [0.662, 1.818, 7.042], [0.393, 9.435, 6.435], [3.767, 2.085, 8.503], [6.037, 2.273, 5.971], [2.039, 2.406, 6.467], [8.977, 3.139, 8.24], [6.831, 1.205, 8.569], [0.286, 10.096, 11.647], [0.237, 0.528, 6.136], [6.647, 10.227, 7.948], [4.456, 2.57, 5.83], [3.451, 2.866, 7.086], [7.631, 8.06, 10.892], [1.895, 8.942, 5.994], [5.128, 4.391, 11.619], [9.952, 2.892, 6.958], [6.951, 3.549, 5.46], [3.434, 4.455, 7.368], [9.718, 8.455, 5.842], [8.378, 7.651, 6.377], [4.233, 3.235, 10.853], [1.462, 2.54, 11.182], [3.227, 8.516, 6.849], [10.036, 8.907, 12.31], [6.451, 10.07, 17.088], [1.179, 0.454, 12.752], [3.613, 6.975, 6.521], [4.321, 5.876, 11.475], [6.195, 4.897, 10.402], [6.135, 9.835, 6.451], [8.666, 6.748, 10.641], [0.512, 7.299, 9.287], [7.147, 8.696, 12.284], [0.296, 9.447, 8.049], [5.799, 5.492, 6.825], [6.174, 9.686, 13.115], [1.359, 9.516, 10.496], [1.078, -0.385, 22.894], [4.912, 8.369, 22.415], [8.784, 6.699, 20.481], [-0.291, -0.382, 24.367], [0.741, 8.491, 18.851], [8.914, 1.364, 23.995], [1.077, 6.615, 22.893], [8.914, 8.363, 23.997], [1.465, 3.082, 13.741], [8.805, 3.109, 17.227], [3.49, -0.318, 20.316], [8.53, 8.471, 18.671], [4.958, 6.618, 24.373], [7.501, 6.679, 18.84], [7.769, -0.386, 24.423], [4.784, 4.914, 20.219], [2.189, 1.365, 22.611], [9.916, 4.865, 20.396], [6.052, 3.196, 20.717], [8.703, -0.376, 20.632], [-0.29, 6.617, 24.368], [7.769, 3.115, 24.422], [3.662, 8.363, 23.998], [6.326, 6.615, 22.9], [3.508, 3.127, 20.632], [10.162, 4.87, 22.41], [1.949, -0.289, 18.989], [7.437, 1.365, 22.611], [0.871, 0.159, 16.99], [6.001, 8.216, 18.826], [7.433, 3.162, 18.925], [1.077, 3.115, 22.894], [4.625, 8.325, 20.242], [7.769, 6.614, 24.424], [4.958, -0.384, 24.372], [7.438, 4.866, 22.61], [0.896, 3.168, 20.848], [4.714, 1.395, 20.274], [7.44, 8.364, 22.611], [4.958, 3.116, 24.374], [3.661, 4.864, 24.0], [0.825, 6.52, 20.605], [8.598, 4.916, 18.909], [3.662, 1.363, 24.0], [7.218, 10.035, 18.968], [3.548, 6.602, 20.294], [10.163, 8.369, 22.411], [4.911, 4.869, 22.416], [3.096, 4.703, 18.647], [-0.291, 3.116, 24.366], [2.517, 3.116, 24.422], [3.223, 1.578, 18.65], [6.099, 4.787, 18.615], [9.855, 1.279, 20.359], [8.775, 2.991, 20.429], [6.327, -0.386, 22.9], [5.99, -0.39, 20.681], [6.371, 1.649, 15.355], [8.78, 0.947, 18.51], [2.517, -0.386, 24.422], [1.976, 6.78, 18.879], [10.162, 1.37, 22.409], [2.191, 8.365, 22.607], [0.818, -0.305, 20.713], [8.914, 4.864, 23.996], [6.326, 3.115, 22.9], [4.911, 1.37, 22.416], [9.938, 4.98, 17.121], [0.551, 4.367, 18.803], [2.516, 6.614, 24.421], [9.828, 8.426, 20.296], [2.189, 4.865, 22.609], [6.044, 6.528, 20.724], [0.592, 6.351, 12.414], [9.808, 2.007, 14.821], [6.174, 1.482, 18.885], [2.121, 3.139, 19.285], [6.703, 9.655, 14.607], [4.125, 9.214, 16.089], [10.093, 8.351, 15.985], [1.018, 6.287, 17.181], [3.179, 8.45, 18.531], [7.129, 4.383, 15.256], [0.765, 1.612, 18.909], [8.41, 6.3, 16.97], [3.935, 2.91, 15.82], [8.063, 2.42, 12.558], [9.978, 1.373, 16.839]]}, "run_times": ["melt and quench of 2 cells with the learned potential PET-MAD, 64 runs (160 atoms): 2,483 to 6,581 s each on 4 vCPUs (AMD EPYC, Intel Xeon).", "r²SCAN relaxation, 122 runs (160 atoms): 119 to 1,539 s each on 16 vCPUs (AMD EPYC, Intel Xeon).", "HSE06 single point, 3 runs (160 atoms): 380 to 467 s each on 16 vCPUs (AMD EPYC)."]}